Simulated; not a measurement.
{"formula": "ScZrGa", "space_group": "I4mm", "property": "Bader charges", "method": {"name": "r²SCAN, with Bader's analysis of the density", "program": "our DFT code", "known_error": "In our tests on over 100 crystals, our DFT code's and VASP's mean charges of an element differed by 0.01 e in the median, and by about 0.3 e at most, in perchlorates, where our DFT code's match a calculation with all the electrons."}, "notes": ["A Bader charge is not an oxidation state: in a salt it's usually smaller, and in an alloy it also counts how the atoms share the space.", "Our own script averages the atoms' charges, and gives any maximum of the density on a bond between two like atoms of a non-metal or metalloid to those atoms.", "Electrons between the atoms, as in an electride, count as an atom's unless the density has a maximum there."], "structure": {"cell": {"a": 3.23, "c": 11.816}, "sites": [["Sc", "2a", 0, 0, 0], ["Zr", "2a", 0, 0, 0.3127], ["Ga", "2a", 0, 0, 0.6558]], "relaxed_in": "r²SCAN", "starting_structure": "a calculated one from the Alexandria database"}, "values": {"mean_charges_e": {"Sc": 1.25, "Zr": 0.1, "Ga": -1.35}, "mean_basin_volumes_Å3": {"Sc": 13.2, "Zr": 23.5, "Ga": 24.9}}, "ground_state": {"method": "r²SCAN", "program": "our DFT code", "energy_above_hull_meV_per_atom": 120, "magnetic_order": "none"}, "run_times": {"this_property": ["Our DFT code, r²SCAN single point with Bader charges (3 atoms, 3,200 k-points): 26 s on 4 vCPUs (Intel Xeon)."]}}